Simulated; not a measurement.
{"formula": "Ni2InSe2S", "space_group": "Cc", "property": "electric field gradients and quadrupole couplings", "method": {"name": "r²SCAN", "program": "our DFT code", "known_error": "In our tests on 74 crystals, none a known magnet or with a U, 83 quadrupole couplings lay typically 10% from the measured ones, but small ones can be far off, and in four salts with nearly degenerate d orbitals Fe's Mössbauer splittings were mostly 1.6 to 3 times too large."}, "notes": ["The gradients are for atoms at rest. Vzz is the tensor's principal value of largest size. A coupling is the size of eQVzz/h, for the isotope's tabulated quadrupole moment Q (Stone, IAEA, INDC(NDS)-0833, 2021). A site's number counts its element's sites in the structure's order.", "Spin–orbit coupling is left out, which can move the gradients at and beside In. In our tests it moved some heavy elements' by next to nothing, and Bi's in Bi₂Se₃ by over half.", "The remaining notes are on the crystal's structure and ground state.", "r²SCAN can give a metal moments that are too large, or that the real one lacks, and can choose the wrong order."], "caution": "Some of these results are doubtful; see the notes after them.", "structure": {"cell": {"a": 6.732, "b": 11.599, "c": 6.806, "beta": 106.45}, "sites": [["Ni", "4a", 0, 0.1016, 0], ["Ni", "4a", 0.0559, 0.2457, 0.49], ["In", "4a", 0.0318, 0.4092, 0.0096], ["Se", "4a", 0.3759, 0.1017, 0.1089], ["Se", "4a", 0.432, 0.421, 0.1385], ["S", "4a", 0.3874, 0.2575, 0.6588]], "relaxed_in": "r²SCAN", "starting_structure": "a calculated one from the Open Quantum Materials Database"}, "values": {"sites": {"Ni1": {"Vzz_1e21_V_per_m2": 9.12, "asymmetry": 0.73, "isotope": "61Ni", "quadrupole_coupling_size_MHz": 35.7, "highest_NQR_line_MHz": 19.4}, "Ni2": {"Vzz_1e21_V_per_m2": 10.0, "asymmetry": 0.79, "isotope": "61Ni", "quadrupole_coupling_size_MHz": 39.3, "highest_NQR_line_MHz": 21.6}, "In": {"Vzz_1e21_V_per_m2": -4.17, "asymmetry": 0.56, "Vzz_axis": "towards a neighbouring Se", "isotope": "115In", "quadrupole_coupling_size_MHz": 77.8, "highest_NQR_line_MHz": 12.6}, "Se1": {"Vzz_1e21_V_per_m2": -8.39, "asymmetry": 0.34}, "Se2": {"Vzz_1e21_V_per_m2": 12.9, "asymmetry": 0.1}, "S": {"Vzz_1e21_V_per_m2": 5.51, "asymmetry": 0.23, "isotope": "33S", "quadrupole_coupling_size_MHz": 9.25, "highest_NQR_line_MHz": 4.67}}}, "ground_state": {"method": "r²SCAN", "program": "our DFT code", "energy_above_hull_meV_per_atom": 81, "magnetic_order": "antiferromagnetic"}, "notes_on_the_results": {"notes": ["By Löwdin's projections, In's p orbital along the axis of Vzz holds 0.56 electrons, and the two across it 0.53 each on average. These counts move charge from anions to cations, so they compare only between sites with like neighbours, and to about 0.03 electron. In our tests an imbalance of under 0.2 electron followed the gradient poorly.", "The gradient at Ni1 and Ni2 is less sure than the known error says. In our repeats of gradients over 0.3 × 10²¹ V/m² that passed our other checks, our DFT code's and VASP's sizes differed by over a quarter at 17 of 48 sites of Ni and 12 of 44 of Ir, against 4% of all others.", "At Ni1, Ni2, Se1, Se2 and S, a coarser mesh of k-points may change the gradient by up to a quarter, or by 0.04 × 10²¹ V/m² where it is small.", "The gradients are those of the magnetic state, whose order, uneven filling of the orbitals or slight distortion can give a site a gradient or an asymmetry that the structure's symmetry forbids. Where it makes a site's atoms differ, the largest is given. Vzz runs from −4.17 to −3.86 at In, from +8.78 to +9.12 at Ni1, from +9.5 to +10.0 at Ni2, from +12.2 to +12.9 at Se2 and from +5.32 to +5.51 at S. An NQR line leaves out the hyperfine field of that order, which would split it.", "The remaining notes are on the crystal's structure and ground state.", "In its magnetic order, a distortion strains the crystal by up to 0.2% and shifts atoms by up to 0.03 Å, which is averaged out in the structure that is given.", "The ground state's bands, in r²SCAN, touch or overlap only slightly, and that functional can close a real gap."]}, "run_times": {"this_property": ["Our DFT code, r²SCAN single point with electric field gradients, 2 runs (24 atoms, spin-polarised): 16 min (192 k-points) and 74 min (384 k-points) on 16 vCPUs (AMD EPYC).", "Our DFT code, r²SCAN single point (24 atoms, 192 k-points, spin-polarised): 19 min on 16 vCPUs (AMD EPYC).", "Together these used 29 vCPU-hours."]}}